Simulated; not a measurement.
{"what": "The least recoil energy that knocks Cl off a surface, as in sputtering and in the ion step of plasma atomic layer etching", "surface": "Si(100)-(2×1), with one OH and one H on each dimer, and every OH on the same side of the row, then modified (OH replaced by Cl: 2 in the cell, or 1.7 per nm²)", "kick": "It's given to the Cl atom, along the outward normal.", "series": "Other records change the material, its ending, the modifier, its coverage, the kicked atoms or the angle.", "method": "Born–Oppenheimer molecular dynamics in plane-wave PAW DFT, with r²SCAN in VASP, a cutoff of 400 eV and no dipole correction. It has a shifted 2×2 mesh, Gaussian smearing of 0.08 eV, whose free energy it follows, and the PAW files Cl, H, O and Si.", "search": "The kicked atoms are given one common velocity, and the rest start still, at 0 K. Velocity Verlet moves them on VASP's forces, with no thermostat and a time step that keeps each move under about 0.1 Å. As bonds stretch, the electrons are solved again from spin-polarised starts, and a lower state is taken. A trial near the threshold then goes back to about where that state became the lower. The energy that it still gains is added to the outward motion of the kicked atoms and their ligands. A trial ends once the leading atom has turned back, or has come clear, with whatever it carries, by 2.5 Å more than the covalent radii's sum and at least 4 Å, or by 0.8 Å less once it's over the whole slab and pulled by under 0.2 eV/Å. One that does neither in 1.6 ps or 700 steps, or that nears the slab's next image, counts as not leaving. One that is clear counts as leaving if it has energy to spare. That is its kinetic energy along the normal, less the binding that remains and the numerical drift of the total energy, of which a hot molecule, or one with atoms that weren't kicked, is charged only its rise's share. The binding comes from the slab and the fragment calculated apart, each neutral and as it stands. Kicks are tried until one that takes it off and one that doesn't lie within 6%. That assumes that a stronger kick never does less, which can fail where the atom runs into others or can take them with it. Where that seemed likely, a weaker kick was tried too.", "limits": "This is one site and one direction, and counts only the first flight. What leaves is taken to be neutral, and the electrons stay in their lowest state that was found. Their total spin is free to change, which a real flight may be too quick for, and would then cost more. There are no vibrations, which would spread the threshold, and no spin–orbit coupling, which would lower it for a heavy open-shell atom. It isn't the ion energy at which sputtering begins, since an ion passes on only part of its energy, and that has to be turned outwards.", "check_against_measurements": "Three thresholds in r²SCAN were checked against electron-beam damage. A threshold's largest part is the energy to free an atom, which was checked by 24 elements' cohesive energies, without zero-point or spin–orbit terms. In r²SCAN those are a mean of 0.36 eV (6%) off, and the differences between elements 0.51 eV (25%), of which 94% have the right sign. The three thresholds meet the marks that were set beforehand, but those differences miss theirs, of 20%, so a comparison between elemental solids is rough. Its bonds to other elements weren't checked.", "slab": "Cl₂H₂₂O₂Si₅₆, over 118 Å². The slab was cut from the bulk crystal, with 7 atomic layers and an H-capped back. The lowest 2 layers and their H are held. The best arrangements from annealing with the learned potential PET-MAD-S were at most 0.01 eV lower in DFT. The modified layer is the lowest, in r²SCAN+rVV10 in our DFT code, of those that learned potentials proposed after 4,321 trial structures. A plasma leaves a layer that is less ordered, and often thicker. Its lattice is r²SCAN+rVV10's, from our DFT code. Its free atoms were relaxed in r²SCAN in VASP, to a largest force of 0.02 eV/Å.", "threshold_in_r²SCAN": {"eV": 4.88, "between_eV": [4.848, 5.115], "found": "where the spare energy vanishes, by interpolation", "the_Cl_leaves_just_above_it_as": "Cl", "ratio_to_the_frozen_removal_energy": 1.17}, "the_kicked_atoms": {"about": "In r²SCAN, before the kick. Bonds are judged by distance, up to 1.25 times the covalent radii's sum, but none is counted between a compound's cations, and only one for an H on a non-metal. Bader's charges scatter by about 0.1 e between like atoms, and divide a bond between the host's own atoms unreliably.", "kicked_mass_Da": 35.5, "depth_of_the_Cl_under_the_highest_atom_Å": 0.1, "bonds_to_the_rest_Å": {"Cl–Si": [2.1]}, "Bader_charges_e": {"the_kicked_Cl": -0.76, "mean_of_the_atoms_that_hold_it": {"Si": 0.5}}, "the_slab's_gap_on_these_k_points_eV": 1.61}, "frozen_removal_energy": {"about": "The energy to take the kicked atoms far away with every atom frozen, theirs and the slab's, as single points on the r²SCAN structure. The slab and the free atoms are each neutral, and each the lowest that a few starting spins led to. The other methods start from r²SCAN's electronic states, and only rVV10 has long-range dispersion. Nothing relaxes, so it's more than a desorption energy.", "eV": {"r²SCAN": 4.18, "r²SCAN+rVV10": 4.29, "PBEsol": 4.45, "RPBE": 3.94, "HSE06": 4.2}, "the_methods": "agree that it costs energy", "spread_eV": 0.51, "spread_%_of_r²SCAN's": 12.1, "moments_in_r²SCAN_μB": {"free Cl": 1, "the slab that is left": 1.0}}, "trials_in_r²SCAN": [{"kick_eV": 4.848, "outcome": "Cl comes clear, but would fall back", "after_fs": 99, "steps_calculated": 70, "highest_rise_Å": 2.92, "kinetic_energy_along_the_normal_eV": 0.55, "binding_that_remains_eV": 0.56, "spare_eV": -0.04, "gained_by_changes_of_spin_state_eV": 0.03, "drift_of_the_total_energy_%_of_the_kick": 0.7}, {"kick_eV": 5.115, "outcome": "Cl leaves", "after_fs": 90, "steps_calculated": 64, "highest_rise_Å": 2.94, "kinetic_energy_along_the_normal_eV": 0.84, "binding_that_remains_eV": 0.53, "spare_eV": 0.28, "gained_by_changes_of_spin_state_eV": 0.04, "drift_of_the_total_energy_%_of_the_kick": 0.7}, {"kick_eV": 6.158, "outcome": "Cl leaves", "after_fs": 72, "steps_calculated": 48, "highest_rise_Å": 3.01, "kinetic_energy_along_the_normal_eV": 1.98, "binding_that_remains_eV": 0.53, "spare_eV": 1.41, "gained_by_changes_of_spin_state_eV": 0.06, "drift_of_the_total_energy_%_of_the_kick": 0.6}], "the_slowest_flight_that_left": {"about": "In r²SCAN, after the kick of 5.115 eV. The rise, the kinetic energy and the pull are along the normal, for the centre of mass of the kicked atoms with any ligands that hung on them, less any that have broken away. Their moment is that within the PAW spheres, which hold only part of it.", "columns": ["fs", "rise_Å", "kinetic_energy_eV", "the_cell's_potential_energy_eV", "pull_back_eV_per_Å", "moment_μB"], "rows": [[10.3, 0.52, 4.24, 0.85, 2.37, 0.0], [22.3, 1.06, 3.02, 1.94, 2.11, 0.0], [34.3, 1.5, 2.17, 2.74, 1.71, 0.0], [50.8, 2.01, 1.41, 3.47, 1.24, 0.0], [70.3, 2.51, 1.02, 3.82, 0.56, 0.37]], "hardest_pull_eV_per_Å": 2.38, "at_a_rise_of_Å": 0.6, "as_Cl_comes_clear": {"angle_from_the_normal_deg": 18, "kinetic_energy_of_its_sideways_motion_eV": 0.08, "kinetic_energy_of_the_slab_eV": 0.26, "largest_move_of_an_atom_of_the_slab_Å": 1.49}}, "least_energy_of_a_particle_that_could_give_the_kick": {"about": "By the kinematics of one elastic head-on collision, from the r²SCAN threshold. They hold only for one direct hit from behind the atom, as by an electron that has crossed a thin foil, and aren't thresholds for a plasma's ions.", "an_ion_eV": {"He": 13.4, "Ne": 5.28, "Ar": 4.9, "Kr": 5.85, "Xe": 7.3}, "an_electron_keV": 73.6}, "tests_of_the_method": {"The frozen removal energy in r²SCAN on a Γ-centred 3×3 mesh": {"eV": 4.18, "difference_eV": 0.0, "difference_%": 0.0}, "The frozen removal energy in r²SCAN with harder or semicore PAW files at 600 eV": {"eV": 4.23, "difference_eV": 0.04, "difference_%": 1.1}}, "structure": {"about": "In Å, with atoms counted from 0.", "cell": [[10.872, 0.0, 0.0], [0.0, 10.872, 0.0], [0.0, 0.0, 24.9]], "symbols": ["Si", "Si", "Si", "Si", "Si", "Si", "Si", "Si", "Si", "Si", "Si", "Si", "Si", "Si", "Si", "Si", "H", "H", "H", "H", "H", "H", "H", "H", "H", "H", "H", "H", "H", "H", "H", "H", "Si", "Si", "Si", "Si", "Si", "Si", "Si", "Si", "Si", "Si", "Si", "Si", "Si", "Si", "Si", "Si", "Si", "Si", "Si", "Si", "Si", "Si", "Si", "Si", "Si", "Si", "Si", "Si", "Si", "Si", "Si", "Si", "Si", "Si", "Si", "Si", "Si", "Si", "Si", "Si", "O", "H", "H", "Cl", "H", "H", "H", "O", "H", "Cl"], "positions": [[5.436, 5.436, 2.928], [8.154, 8.154, 2.928], [5.436, 0.0, 2.928], [8.154, 2.718, 2.928], [0.0, 5.436, 2.928], [2.718, 8.154, 2.928], [0.0, 0.0, 2.928], [2.718, 2.718, 2.928], [9.513, 6.795, 4.287], [1.359, 9.513, 4.287], [9.513, 1.359, 4.287], [1.359, 4.077, 4.287], [4.077, 6.795, 4.287], [6.795, 9.513, 4.287], [4.077, 1.359, 4.287], [6.795, 4.077, 4.287], [4.63, 4.63, 2.006], [6.242, 6.242, 2.006], [7.348, 7.348, 2.006], [8.959, 8.959, 2.006], [4.632, 10.068, 2.0], [6.239, 0.804, 2.0], [7.35, 1.914, 2.0], [8.957, 3.522, 2.0], [0.804, 6.239, 2.0], [10.068, 4.632, 2.0], [3.522, 8.957, 2.0], [1.914, 7.35, 2.0], [0.806, 0.806, 2.006], [10.066, 10.066, 2.006], [1.912, 1.912, 2.006], [3.524, 3.524, 2.006], [8.171, 5.414, 5.644], [0.02, 8.139, 5.644], [8.136, 0.022, 5.644], [10.846, 2.743, 5.641], [2.692, 5.462, 5.64], [5.416, 8.169, 5.644], [2.743, 10.845, 5.64], [5.461, 2.694, 5.641], [1.357, 6.803, 7.077], [4.079, 9.505, 7.077], [1.356, 1.354, 6.907], [4.08, 4.083, 6.908], [6.79, 6.789, 6.932], [9.517, 9.52, 6.932], [6.801, 1.359, 7.079], [9.507, 4.078, 7.08], [-0.014, 5.454, 8.467], [2.718, 8.154, 8.485], [0.01, 10.884, 8.255], [2.718, 2.718, 8.206], [5.426, 5.424, 8.255], [8.153, 8.154, 8.24], [5.451, 10.854, 8.467], [8.154, 2.718, 8.488], [4.148, 6.729, 9.742], [6.875, 9.432, 9.734], [4.019, 1.429, 9.673], [6.724, 4.145, 9.744], [9.433, 6.877, 9.734], [1.288, 9.579, 9.742], [9.584, 1.292, 9.745], [1.417, 4.008, 9.674], [3.219, 4.895, 10.886], [5.946, 7.645, 10.961], [2.218, 0.542, 10.886], [4.94, 3.188, 10.94], [7.648, 5.942, 10.96], [10.362, 8.663, 10.96], [8.66, 10.367, 10.96], [0.497, 2.249, 10.941], [10.935, 2.667, 12.479], [11.517, 3.278, 12.95], [8.275, 10.74, 12.349], [2.82, 0.134, 12.853], [10.742, 8.279, 12.349], [8.033, 5.568, 12.349], [5.566, 8.029, 12.349], [5.373, 2.769, 12.478], [4.794, 2.153, 12.946], [2.619, 5.302, 12.855]], "held_atoms": [0, 1, 2, 3, 4, 5, 6, 7, 8, 9, 10, 11, 12, 13, 14, 15, 16, 17, 18, 19, 20, 21, 22, 23, 24, 25, 26, 27, 28, 29, 30, 31], "kicked_atoms": [75], "direction_of_the_kick": [0, 0, 1], "moves_of_over_0.2_Å_by_the_end_of_the_trial_at_5.115_eV": {"Si 58": [-0.04, -0.09, 0.21], "Si 61": [0.08, 0.02, 0.19], "Si 66": [-0.02, -0.02, 0.23], "Si 71": [-0.01, -0.01, 0.2], "H 73": [-0.9, -1.13, 0.36], "Cl 75": [-0.21, 0.33, 2.94], "H 80": [-0.01, 0.53, 0.3]}}, "run_times": ["r²SCAN relaxation in VASP (82 atoms): 276 s on 32 vCPUs (Intel Xeon).", "single point in VASP (r²SCAN), 9 runs (81 to 82 atoms): 62 to 505 s each on 32 vCPUs (AMD EPYC, Intel Xeon).", "single points of a free atom or molecule in VASP, in several spin states (r²SCAN), 2 runs (1 atoms): 31 to 45 s each on 16 vCPUs (AMD EPYC).", "a leg of a r²SCAN trajectory in VASP, 5 runs (82 atoms): 768 to 4,654 s each on 32 vCPUs (AMD EPYC, Intel Xeon).", "single points in VASP (r²SCAN, r²SCAN+rVV10, PBEsol, RPBE), 2 runs (81 to 82 atoms): 188 to 243 s each on 32 vCPUs (AMD EPYC).", "single points of a free atom or molecule in VASP, in several spin states (r²SCAN, r²SCAN+rVV10, PBEsol, RPBE) (1 atoms): 41 s on 16 vCPUs (AMD EPYC).", "r²SCAN single point in VASP, with Bader's charges by critic2 (82 atoms): 86 s on 32 vCPUs (AMD EPYC).", "single points in VASP (r²SCAN, HSE06), 2 runs (81 to 82 atoms): 1,164 to 1,274 s each on 32 vCPUs (Intel Xeon).", "single points of a free atom or molecule in VASP, in several spin states (r²SCAN, HSE06) (1 atoms): 42 s on 16 vCPUs (Intel Xeon)."]}